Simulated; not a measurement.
{"formula": "Sr2CuSbS5", "space_group": "Cmc2_1", "property": "electric field gradients and quadrupole couplings", "method": {"name": "r²SCAN", "program": "dft", "known_error": "In our tests on 74 crystals, 83 quadrupole couplings of various elements lay typically 10% from the measured ones, and within 25% four times in five, though small ones can be far off."}, "notes": ["The gradients are for atoms at rest. Vzz is the tensor's principal value of largest size. A coupling is the size of eQVzz/h, for the isotope's tabulated quadrupole moment Q (Stone, IAEA, INDC(NDS)-0833, 2021). A site's number counts its element's sites in the structure's order.", "Spin–orbit coupling is left out, which can move the gradients at and beside Sb. In our tests it moved some heavy elements' by next to nothing, and Bi's in Bi₂Se₃ by over half.", "The remaining notes are on the crystal's structure and ground state.", "r²SCAN puts Cu's and Ag's filled d levels too high, so such a compound's gap is typically 0.6 to 1.1 eV too narrow, and can close."], "caution": "Some of these results are doubtful; see the notes after them.", "values": {"sites": {"Sr1": {"Vzz_1e21_V_per_m2": 5.76, "asymmetry": 0.62, "isotope": "87Sr", "quadrupole_coupling_size_MHz": 42.5, "highest_NQR_line_MHz": 6.85}, "Sr2": {"Vzz_1e21_V_per_m2": 6.02, "asymmetry": 0.6, "isotope": "87Sr", "quadrupole_coupling_size_MHz": 44.4, "highest_NQR_line_MHz": 7.17}, "Cu": {"Vzz_1e21_V_per_m2": 6.51, "asymmetry": 0.13, "Vzz_axis": "at 84° to its shortest bond (to S)", "isotope": "63Cu", "quadrupole_coupling_size_MHz": 34.7, "highest_NQR_line_MHz": 17.4}, "Sb": {"Vzz_1e21_V_per_m2": -8.86, "asymmetry": 0.24, "isotope": "121Sb", "quadrupole_coupling_size_MHz": 116, "highest_NQR_line_MHz": 34.5}, "S1": {"Vzz_1e21_V_per_m2": 13.0, "asymmetry": 0.3, "isotope": "33S", "quadrupole_coupling_size_MHz": 21.8, "highest_NQR_line_MHz": 11.1}, "S2": {"Vzz_1e21_V_per_m2": -12.5, "asymmetry": 0.79, "isotope": "33S", "quadrupole_coupling_size_MHz": 21.0, "highest_NQR_line_MHz": 11.6}, "S3": {"Vzz_1e21_V_per_m2": -12.3, "asymmetry": 0.93, "isotope": "33S", "quadrupole_coupling_size_MHz": 20.6, "highest_NQR_line_MHz": 11.7}, "S4": {"Vzz_1e21_V_per_m2": 16.4, "asymmetry": 0.13, "isotope": "33S", "quadrupole_coupling_size_MHz": 27.6, "highest_NQR_line_MHz": 13.8}, "S5": {"Vzz_1e21_V_per_m2": 7.92, "asymmetry": 0.46, "isotope": "33S", "quadrupole_coupling_size_MHz": 13.3, "highest_NQR_line_MHz": 6.88}}}, "structure": {"cell": {"a": 4.002, "b": 18.29, "c": 11.365}, "sites": [["Sr", "4a", 0, 0.1135, 0], ["Sr", "4a", 0, 0.1138, 0.408], ["Cu", "4a", 0, 0.4466, 0.143], ["Sb", "4a", 0, 0.2232, 0.7081], ["S", "4a", 0, 0.0825, 0.7072], ["S", "4a", 0, 0.279, 0.0551], ["S", "4a", 0, 0.2795, 0.3595], ["S", "4a", 0, 0.3594, 0.7054], ["S", "4a", 0, 0.4988, 0.9651]], "relaxed_in": "r²SCAN", "starting_structure": "a calculated one from the Alexandria database"}, "ground_state": {"method": "r²SCAN", "program": "dft", "energy_above_hull_meV_per_atom": 88, "magnetic_order": "none"}, "notes_on_the_results": {"notes": ["Among the atoms of Cu, Vzz lies along 2 different directions.", "By Löwdin's projections, Cu's d orbitals hold 9.67 electrons, and dxy + dx²−y² − (dxz + dyz)/2 − dz² is −0.14, with z along the axis of Vzz. These counts move charge from anions to cations, so they compare only between sites with like neighbours, and to about 0.03 electron. A positive imbalance makes Vzz more positive, but uneven p orbitals, which aren't counted, often outweigh it.", "Where the asymmetry is near 1, Vzz's sign and axis say little."]}, "run_times": {"this_property": ["r²SCAN single point with electric field gradients (18 atoms, 120 k-points): 63 s on 4 vCPUs (AMD EPYC).", "r²SCAN single point (18 atoms, 120 k-points): 88 s on 4 vCPUs (AMD EPYC).", "Together these used 10 vCPU-minutes."]}}